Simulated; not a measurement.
{"formula": "Ca8Mg", "space_group": "I4/mmm", "property": "plasma frequency and Fermi velocity", "method": {"name": "r²SCAN", "program": "The DFT code and BoltzTraP2 26.3.1", "known_error": "In our tests on 28 metals, its plasma frequencies missed the measured ones by 13% in the median and were mostly too high, most of all in the magnets Fe and FeSn, at 1.7 and 2.6 times the measured."}, "notes": ["BoltzTraP2 interpolated the bands from 997 irreducible k-points. The sums over the Fermi surface are at 300 K, without spin–orbit coupling. The plasma frequency is Drude's, unscreened. All electrons are taken to have one mean free path λ, which isn't calculated. Correlations that make electrons heavier are left out."], "values": {"plasma_frequency_eV": 3.6, "rms_fermi_velocity_1e5_m_per_s": 4.38, "resistivity_times_mean_free_path_1e-16_ohm_m2": 18.2, "lowest_plasma_frequency_eV": 3.39, "highest_plasma_frequency_eV": 3.97, "resistivity_times_mean_free_path_along_best_axis_1e-16_ohm_m2": 15.0, "resistivity_times_mean_free_path_along_worst_axis_1e-16_ohm_m2": 20.4}, "structure": {"cell": {"a": 11.581, "c": 5.392}, "sites": [["Ca", "8h", 0.3401, 0.3401, 0], ["Ca", "8i", 0.3281, 0, 0], ["Mg", "2a", 0, 0, 0]], "relaxed_in": "r²SCAN", "starting_structure": "a calculated one from the Alexandria database"}, "ground_state": {"method": "r²SCAN", "program": "dft", "energy_above_hull_meV_per_atom": 26, "magnetic_order": "none"}, "notes_on_the_results": {"notes": ["The plasma frequency is 3.39 eV in the ab plane and 3.97 along c, with a root mean square of 3.60. On their own k-mesh, these sums have 1.04 states per eV and atom at the Fermi level.", "The resistivity times λ is 20.4 × 10⁻¹⁶ Ω m² in the ab plane and 15.0 along c, with a harmonic mean of 18.2."]}, "run_times": {"this_property": ["r²SCAN single point with band energies (9 atoms, 160 k-points, bands at 31 k-points): 12 s on 4 vCPUs (AMD EPYC).", "r²SCAN single point with band energies, 8 runs (9 atoms, 160 k-points): from 12 s (bands at 78 k-points) to 24 s (bands at 997 k-points) on 16 vCPUs (AMD EPYC), summing to 2.2 min.", "BoltzTraP2, band interpolation and Boltzmann transport, 5 runs (9 atoms, 9 bands): from 3 s (31 irreducible k-points) to 10 s (997 irreducible k-points) on 4 vCPUs (AMD EPYC), summing to 24 s.", "Together these used 38 vCPU-minutes."]}}